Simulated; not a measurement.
{"formula": "Cs2SnTe4", "space_group": "Pnma", "property": "band gap", "method": {"name": "HSE06, without phonons or spin–orbit coupling, but for the values that name the coupling", "program": "dft", "known_error": "In our tests on 150 semiconductors to which it gave 1 to 4 eV, HSE06 missed the measured gap by 0.3 eV on average, and was up to about 1 eV too narrow in ionic ones."}, "notes": ["HSE06's band edges were sought on its k-mesh, at points where the ground state's bands lie at or near their edges, and where its own levels pointed to a narrower gap. So a place that symmetry doesn't fix is usually taken from those bands, and is only rough.", "The change that spin–orbit coupling makes to the gap is from HSE06 made self-consistent with it.", "In our tests on 16 gaps under 4 eV, HSE06 with the coupling was 0.2 eV narrower than measured on average, and it can be 1 eV narrower in an ionic crystal.", "Coordinates of k are in the reciprocal axes of the conventional cell."], "values": {"band_gap_eV": 1.2, "gap_type": "indirect", "valence_top_at": "Γ", "conduction_bottom_at": "near k = (0, 0, 0.15)", "least_direct_gap_eV": 1.25, "least_direct_gap_at": "Γ", "band_gap_with_spin_orbit_eV": 1.12, "least_direct_gap_with_spin_orbit_eV": 1.18}, "structure": {"cell": {"a": 12.581, "b": 11.889, "c": 7.771}, "sites": [["Cs", "8d", 0.1434, 0.055, 0.1028], ["Sn", "4c", 0.4372, 0.25, 0.9989], ["Te", "4c", 0.2747, 0.25, 0.7596], ["Te", "4c", 0.3777, 0.25, 0.3372], ["Te", "8d", 0.0732, 0.0695, 0.5897]], "relaxed_in": "r²SCAN+rVV10", "starting_structure": "a calculated one from the Materials Project"}, "ground_state": {"method": "r²SCAN+rVV10", "program": "dft", "energy_above_hull_meV_per_atom": 0, "band_gap_eV": 0.86, "band_gap_with_spin_orbit_eV": 0.8, "magnetic_order": "none"}, "notes_on_the_results": {"notes": ["At their nearest, the two edges' k-points lie 0.12 Å⁻¹ apart."]}, "run_times": {"this_property": ["HSE06 single point with band energies, 2 runs (28 atoms, 4 k-points): 24 s (bands at 1 k-point) and 52 s (bands at 7 k-points) on 32 vCPUs (AMD EPYC).", "HSE06+SOC single point with band energies (28 atoms, 4 k-points, bands at 1 k-point): 2.7 min on 32 vCPUs (Intel Xeon).", "Together these used 2.1 vCPU-hours."]}}